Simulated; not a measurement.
{"formula": "C10H16Ag2I4N4", "space_group": "P-1", "property": "band gap", "method": {"name": "HSE06, without phonons or spin–orbit coupling, but for the values that name the coupling", "program": "dft", "known_error": "In our tests on 80 compounds of Cu or Ag, HSE06 missed the measured gap by 0.35 eV on average, and was usually too narrow."}, "notes": ["The change that spin–orbit coupling makes to the gap is from HSE06 made self-consistent with it.", "Coordinates of k are in the reciprocal axes of the conventional cell."], "structure": {"cell": {"a": 7.045, "b": 7.392, "c": 9.676, "alpha": 87.63, "beta": 86.63, "gamma": 70.91}, "sites": [["Ag", "2i", 0.2048, 0.0095, 0.4969], ["C", "2i", 0.1707, 0.5677, 0.3369], ["C", "2i", 0.2106, 0.5375, 0.0791], ["C", "2i", 0.3142, 0.3983, 0.9898], ["C", "2i", 0.3957, 0.2936, 0.2028], ["C", "2i", 0.4386, 0.9356, 0.9837], ["N", "2i", 0.2643, 0.4699, 0.2104], ["N", "2i", 0.4292, 0.2472, 0.0691], ["H", "2i", 0.0431, 0.5206, 0.3697], ["H", "2i", 0.105, 0.6781, 0.0606], ["H", "2i", 0.1188, 0.721, 0.3141], ["H", "2i", 0.2796, 0.5342, 0.4168], ["H", "2i", 0.3189, 0.3937, 0.8783], ["H", "2i", 0.3316, 0.0021, 0.9046], ["H", "2i", 0.3574, 0.9076, 0.0774], ["H", "2i", 0.4632, 0.203, 0.2892], ["I", "2i", 0.0465, 0.8424, 0.7307], ["I", "2i", 0.4166, 0.2292, 0.6251]], "relaxed_in": "r²SCAN+rVV10", "starting_structure": "a measured one from the Crystallography Open Database"}, "values": {"band_gap_eV": 3.79, "gap_type": "indirect", "valence_top_at": "Γ", "conduction_bottom_at": "zone-boundary point k = (0.5, 0.5, 0.5)", "least_direct_gap_eV": 3.93, "least_direct_gap_at": "zone-boundary point k = (0.5, 0.5, 0.5)", "band_gap_with_spin_orbit_eV": 3.59, "least_direct_gap_with_spin_orbit_eV": 3.82}, "ground_state": {"method": "r²SCAN+rVV10", "program": "dft", "energy_above_hull_meV_per_atom": 193, "band_gap_eV": 2.97, "band_gap_with_spin_orbit_eV": 2.8, "magnetic_order": "none"}, "run_times": {"this_property": ["HSE06 single point with band energies (36 atoms, 24 k-points, bands at 4 k-points): 31 s on 32 vCPUs (AMD EPYC).", "HSE06 single point with band energies (36 atoms, 8 k-points, bands at 1 k-point): 26 s on 16 vCPUs (AMD EPYC).", "HSE06+SOC single point with band energies (36 atoms, 8 k-points, bands at 1 k-point): 1.8 min on 32 vCPUs (AMD EPYC).", "Together these used 82 vCPU-minutes."]}}